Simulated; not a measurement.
{"material": "Pm-3m TiRu(111) on Fm-3m Ni(111)", "family": "joints between two conductors", "design": {"substrate": "Ni", "film": "TiRu", "fit": 1}, "method": "One abrupt interface between two stoichiometric slabs in vacuum, at 0 K, with the film strained to the substrate. Indices are on the axes of each space group's standard setting. Each crystal was relaxed beforehand in r²SCAN+rVV10 in VASP. The learned potential PET-MAD ranked its faces and endings, and with D3 chose the arrangement, and but for magnetic metals and some other magnets set the film's thinning and inner displacements and each slab's far face, which DFT holds as they are. r²SCAN+rVV10 in our DFT code (PAW, 480 eV, dipole correction) relaxed up to 6 Å on each side of the interface, and the same atoms of each slab alone, for up to three pairs of endings. The values are those of the pair with the highest work of separation less the cost of its two cuts, which is the potential's less what the bare slabs gain in DFT.", "check_against_measurements": {"summary": "The works were compared with published values for 30 pairs. The 6 pairs of solid elements, whose values rest on estimated surface energies, were 0.27 J/m² off (root mean square), but the 24 of a metal on a carbide, nitride or boride, mostly measured as liquid drops and then raised by 28% (the median by which the solid metals' calculated surface energies exceed their liquids' measured surface tensions), were 1.3 J/m² too high on average, and their differences hardly beat predicting none (1.15 against 1.26 J/m²). The work functions of 41 faces, nearly all of elements, were 0.31 eV off, and 0.11 eV too low on average. Works between other compounds, and the distance, are unchecked. About a fifth of the library was added after this comparison: most of its magnets, ordered alloys and semimetals, every crystal of over 24 atoms, and those with Pr, Nd or a noble gas.", "properties": {"work of separation": {"bar": "missed, with an error in a change of 1.18 J/m², against a bar of 0.45 and 1.44 for predicting no change", "least_change_taken_as_resolved": "1.45 J/m²"}, "contact potential": {"bar": "missed, with an error in a change of 0.41 eV, against a bar of 0.30 and 0.82 for predicting no change", "least_change_taken_as_resolved": "0.45 eV"}}}, "warnings": ["Nothing tests how far the two crystals would react in time, or whether this interface could be grown. Other faces, endings or oxygen contents can give very different values."], "substrate": {"formula": "Ni", "space_group": "Fm-3m", "lattice_lengths_A": [3.469, 3.469, 3.469], "face": "(111)", "cells_in_the_ending": 1, "outer_planes_before_relaxing": "Ni, Ni at 2.0 Å", "bare_work_function_eV": 4.98}, "film": {"formula": "TiRu", "space_group": "Pm-3m", "lattice_lengths_A": [3.064, 3.064, 3.064], "face": "(111)", "cells_in_the_ending": 1, "outer_planes_before_relaxing": "Ru, Ti at 0.9 Å, Ru at 1.8 Å, Ti at 2.7 Å", "on_the_relaxed_bare_face": "each element's outermost atom lies at a depth of 0.0 Å for Ru and 0.7 Å for Ti", "note": "The lattice lengths are the unstrained crystal's, and the bare levels the strained film's.", "bare_work_function_eV": 4.23}, "fit": "1 cell of TiRu(111) on 3 of Ni(111), with [1-10] along [1-21], in 15.6 Å² and 32 atoms; the film is strained by −1.9% and −1.9% in the plane and +2.0% along its normal", "values": {"work_of_separation_J_per_m2": 4.3, "shortest_distance_across_A": 2.46, "contact_potential_eV": -0.76}, "standard_errors": {}, "definitions": {"work_of_separation_J_per_m2": "The energy to part the interface into two relaxed slabs, with the film still strained.", "shortest_distance_across_A": "The shortest distance between an atom of the substrate and one of the film.", "contact_potential_eV": "The film's work function less the substrate's, on the bare faces that join."}, "search": ["the learned potential PET-MAD, with D3's dispersion, relaxed 32 placings of 2 pairs of endings, and has a work of separation of 4.94 J/m² for this one", "TiRu ends, before relaxing and in one cell of its face, in Ru, Ti at 0.9 Å, Ru at 1.8 Å, Ti at 2.7 Å", "in the search, ferromagnetic Ni kept its bulk's structure throughout"], "other_endings": ["in the same DFT with TiRu ending in Ti, Ru at 0.9 Å, Ti at 1.8 Å, Ru at 2.7 Å, which ranks 0.43 J/m² behind: contact potential −1.53 eV and work of separation 3.87 J/m², with a bare work function of 3.45 eV for TiRu and Ti–Ni nearest across (its joined cell's furthest atom, of Ti, moved 0.15 Å)"], "bonding": "shortest distance across 2.46 Å (Ru–Ni, the film's atom first); contacts within 1.17 times their covalent radii and 0.7 Å of both atoms' shortest: Ru–Ni 19.2 per nm² at 2.46–2.47 Å, Ti–Ni 19.2 per nm² at 2.86–2.87 Å", "structure": {"cell_A": [[0.0, 4.249, 0.0], [-3.679, -2.124, 0.0], [0.0, 0.0, 38.4]], "symbols": "Ni Ni Ni Ni Ni Ni Ni Ni Ni Ni Ni Ni Ni Ni Ni Ni Ni Ni Ti Ru Ti Ru Ti Ru Ti Ru Ti Ru Ti Ru Ti Ru", "substrate_atoms": 18, "positions_from_the_learned_potential_A": [[-1.23, 0.71, 7.55], [-2.45, 1.42, 9.56], [-2.45, 0.0, 11.56], [-1.23, 0.71, 13.56], [-2.45, 1.42, 15.56], [-2.45, 0.0, 17.57], [-2.45, -1.42, 7.55], [-3.68, -0.71, 9.56], [0.0, 0.0, 11.56], [-2.45, 2.83, 13.56], [0.0, 1.42, 15.56], [0.0, 0.0, 17.57], [-0.0, 2.83, 7.55], [-1.23, 3.54, 9.56], [-1.23, 2.12, 11.56], [-3.68, 0.71, 13.56], [-1.23, 3.54, 15.56], [-1.23, 2.12, 17.57], [-2.45, -1.41, 30.85], [-1.22, 0.71, 29.96], [-3.68, 0.71, 29.24], [-2.45, 2.83, 28.26], [-1.22, 0.71, 27.39], [-3.68, 0.71, 26.46], [-2.45, -1.41, 25.57], [-1.22, 0.71, 24.67], [-3.68, 0.71, 23.74], [-2.45, 2.83, 22.9], [-1.22, 0.71, 21.97], [-3.68, 0.71, 21.14], [-2.45, 2.83, 20.0], [-1.22, 0.71, 19.55]], "relaxed_positions_A": [[-1.23, 0.71, 7.55], [-2.45, 1.42, 9.56], [-2.45, 0.0, 11.56], [-1.22, 0.71, 13.55], [-2.44, 1.41, 15.55], [-2.46, -0.03, 17.55], [-2.45, -1.42, 7.55], [-3.68, -0.71, 9.56], [0.0, 0.0, 11.56], [-2.45, 2.83, 13.56], [0.0, 1.41, 15.55], [0.03, -0.01, 17.56], [0.0, 2.83, 7.55], [-1.23, 3.54, 9.56], [-1.23, 2.12, 11.56], [-3.68, 0.71, 13.56], [-1.22, 3.54, 15.54], [-1.23, 2.14, 17.55], [-2.45, -1.41, 30.87], [-1.22, 0.72, 29.99], [-3.67, 0.72, 29.27], [-2.45, 2.84, 28.28], [-1.22, 0.72, 27.42], [-3.67, 0.72, 26.49], [-2.45, -1.41, 25.6], [-1.22, 0.72, 24.69], [-3.68, 0.71, 23.75], [-2.45, 2.83, 22.92], [-1.23, 0.71, 21.98], [-3.68, 0.71, 21.18], [-2.46, 2.83, 20.05], [-1.23, 0.71, 19.55]], "largest_force_eV_per_A": 0.037}, "run_times": ["structure search with the learned potential PET-MAD and D3 (32 atoms): 49 s on 16 vCPUs (AMD EPYC).", "r²SCAN+rVV10 relaxation of a slab in our DFT code, 5 runs (14 to 32 atoms): 35 to 223 s each on 16 vCPUs (AMD EPYC, Intel Xeon).", "r²SCAN+rVV10 single point of a slab in our DFT code, 5 runs (14 to 32 atoms): 21 to 485 s each on 16 vCPUs (AMD EPYC, Intel Xeon)."]}